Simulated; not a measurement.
{"formula": "BiSc2NbO8", "space_group": "Cmmm", "property": "elastic stiffness", "method": {"name": "r²SCAN, from the stresses under strains of about 1% with the atoms relaxed, at 0 K", "program": "dft", "known_error": "In our tests of r²SCAN on semiconductors and insulators without moments, the bulk modulus was typically 6% from the measured one (167 crystals), and the shear modulus 4%, mostly too high (57)."}, "notes": ["The constants are the independent ones, in Voigt's notation, with x along a and y in the plane of a and b.", "The first three moduli are a polycrystal's, as Hill's means of Reuss's and Voigt's bounds, and they give the sound speeds and the Debye temperature. The hydrostatic bulk modulus is a single crystal's, in the limit of zero pressure. The minimum conductivity is Cahill's estimate of what vibrations alone would carry in the same solid fully disordered, at high temperature, and isn't the crystal's.", "An elastically stable crystal can still have unstable vibrations.", "The values leave out spin–orbit coupling."], "structure": {"cell": {"a": 6.667, "b": 6.891, "c": 6.461}, "sites": [["Bi", "2a", 0, 0, 0], ["Sc", "4l", 0, 0.5, 0.258], ["Nb", "2d", 0, 0, 0.5], ["O", "4g", 0.3053, 0, 0], ["O", "4h", 0.2949, 0, 0.5], ["O", "8n", 0, 0.1912, 0.2631]], "relaxed_in": "r²SCAN", "starting_structure": "a calculated one from the Alexandria database"}, "values": {"bulk_modulus_GPa": 183, "shear_modulus_GPa": 87.1, "young_modulus_GPa": 226, "poisson_ratio": 0.3, "elastically_stable": true, "elastic_constants_GPa": {"C11": 430, "C12": 18.0, "C13": 136, "C22": 317, "C23": 128, "C33": 377, "C44": 74.8, "C55": 105, "C66": 35.6}, "density_g_per_cm3": 5.82, "hydrostatic_bulk_modulus_GPa": 179, "bulk_modulus_bounds_GPa": [179, 188], "shear_modulus_bounds_GPa": [74.8, 99.3], "universal_anisotropy_index": 1.7, "bulk_over_shear_modulus": 2.11, "young_moduli_along_x_y_z_GPa": [379, 272, 288], "linear_compressibilities_along_x_y_z_per_TPa": [1.87, 2.61, 1.09], "longitudinal_sound_speed_km_per_s": 7.18, "transverse_sound_speed_km_per_s": 3.87, "mean_sound_speed_km_per_s": 4.32, "debye_temperature_K": 556, "minimum_lattice_thermal_conductivity_W_per_m_K": 1.6}, "ground_state": {"method": "r²SCAN", "program": "dft", "energy_above_hull_meV_per_atom": 66, "magnetic_order": "none"}, "notes_on_the_results": {"notes": ["The remaining notes are on the crystal's structure and ground state.", "At its size, the gap in r²SCAN is typically 20 to 40% too narrow, by our tests, and can be under half the real one."]}, "run_times": {"this_property": ["r²SCAN relaxation in a fixed cell for the elastic constants, 7 runs (12 atoms, 360 k-points): from 9 s (1 step) to 27 s (5 steps) on 16 vCPUs (AMD EPYC), summing to 2.3 min."]}}